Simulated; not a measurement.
{"formula": "Sc2Zr", "space_group": "C2/m", "property": "magnetic ground state among collinear orders", "method": {"name": "r²SCAN", "program": "dft", "known_error": "On metals with no moment on V to Ni or in an f shell in our tests, it told rightly whether a magnet has a net moment or is an antiferromagnet in 4 of 7, gave moments to 7 of 18 that have no magnetic order, and made weak magnets' moments several times too large. Its competing phases and elements may have used any of our builds. Put on one zero, their energies agreed within 0.13 meV per atom in nine of ten, but about one magnetic run in fifty ended in another state."}, "notes": ["The moments are spins alone, and a site's is that within a sphere whose radius is about 0.4 of its atom's shortest bond.", "A label such as Sc1 counts that element's sites, in the structure's order.", "The polarisation is averaged over about 0.1 eV."], "caution": "Some of these results are doubtful; see the notes after them.", "structure": {"cell": {"a": 11.871, "b": 3.283, "c": 7.671, "beta": 102.93}, "sites": [["Sc", "4i", 0.0319, 0, 0.3069], ["Sc", "4i", 0.3582, 0, 0.9758], ["Zr", "4i", 0.3049, 0, 0.3688]], "relaxed_in": "r²SCAN", "starting_structure": "a calculated one from the Alexandria database"}, "values": {"magnetic_order": "ferromagnetic", "kind_of_order_is_decided_in_this_method": false, "net_moment_μB_per_formula_unit": 0.75, "magnetisation_T": 0.12, "site_moments_μB": {"Sc1": 0.3, "Sc2": 0.14}, "spin_polarisation_at_fermi_level_percent": 4, "list_of_orders": [{"order": "parallel spins", "energy_meV_per_magnetic_atom": 0}, {"order": "spins opposed in none of the Sc1–Sc1 pairs at 3.22 Å, 1/3 at 4.60 Å and all at 5.60 Å", "energy_meV_per_magnetic_atom": 2.3}, {"order": "spins opposed in all of the Sc1–Sc1 pairs at 3.22 Å, 2/3 at 4.60 Å and all at 5.60 Å", "energy_meV_per_magnetic_atom": 4.3}, {"order": "spins opposed in none of the Sc1–Sc1 pairs at 3.22 Å, 1/3 at 4.60 Å and none at 5.60 Å", "energy_meV_per_magnetic_atom": 5.8}]}, "ground_state": {"method": "r²SCAN", "program": "dft", "energy_above_hull_meV_per_atom": 17}, "notes_on_the_results": {"notes": ["By their coarse meshes of k-points, the list's energies can be several meV off.", "Another structure of this formula, one from the Materials Project in space group C2/m too but with its atoms arranged differently, lies 12 meV per atom below the crystal.", "The magnetic order is undecided, since the lowest states are too close to rank with confidence. One of them has opposed spins and no net moment, and the values are for another. DFT often gives a metal weak moments that the real one lacks, so this one's may not be real.", "This is the lowest state found from 13 collinear starts. The list's distances and energies, per magnetic atom, are from rougher runs with fewer k-points, on the structure relaxed from parallel spins. With the two compared states relaxed and with the full k-points, the best other state lies 3.4 meV per magnetic atom higher. The list leaves out further states, from +6.2 up. The atoms that count as magnetic here are half of the Sc."]}}